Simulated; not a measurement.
{"formula": "Y4Sb2Te", "space_group": "I-42d", "property": "Mössbauer parameters", "of": {"nucleus": "121Sb"}, "method": {"name": "r²SCAN+rVV10", "program": "dft", "known_error": "In our tests its isomer shifts missed 16 measured ones by 0.5 mm/s on average, and its quadrupole couplings missed 83 measured ones of various elements, three of them Sb's, by 10% in the median."}, "notes": ["The parameters are for atoms at rest. Velocities are for the γ ray of 37.13 keV. The coupling is eQVzz, for the ground level's tabulated quadrupole moment Q of −543 mb (Stone, IAEA, INDC(NDS)-0833, 2021).", "The hyperfine field rests on the calculated magnetic order, leaves out its orbital and dipolar parts, and isn't given as a value. At Sb in Pd₂MnSb it was 15% too large (Phys. Rev. C 13, OSTI 7362589).", "The isomer shift is against InSb, from the density at the nucleus by a straight line that is fitted to the measured shifts of 16 sites. In our tests that line put InSb itself at +0.47 mm/s, and not at zero. How well it ranks similar crystals hasn't been tested.", "Spin–orbit coupling is left out, which can move the gradients at and beside Sb and Te. In our tests it moved some heavy elements' by next to nothing, and Bi's in Bi₂Se₃ by over half.", "The gradients are those of the magnetic state, whose order, uneven filling of the orbitals or slight distortion can give a site a gradient or an asymmetry that the structure's symmetry forbids."], "caution": "The crystal's structure or ground state is in some doubt; see the notes after the results.", "values": {"sites": {"Sb": {"isomer_shift_mm_per_s": 1.81, "quadrupole_coupling_mm_per_s": -3.34, "Vzz_1e21_V_per_m2": 7.62, "asymmetry": 0.26, "Vzz_axis": "at right angles to c", "contact_hyperfine_field_T": null}}}, "structure": {"cell": {"a": 9.143, "c": 9.162}, "sites": [["Y", "16e", 0.0732, 0.1774, 0.3046], ["Sb", "8d", 0.3726, 0.25, 0.125], ["Te", "4a", 0, 0, 0]], "relaxed_in": "r²SCAN+rVV10", "starting_structure": "a calculated one from the Alexandria database"}, "ground_state": {"method": "r²SCAN+rVV10", "program": "dft", "energy_above_hull_meV_per_atom": 69, "magnetic_order": "ferromagnetic"}, "notes_on_the_results": {"notes": ["At Sb the calculation gives a contact hyperfine field of −4.4 T, counted as positive along the crystal's net spin moment.", "By Löwdin's projections, Sb's valence shell holds 1.48 s and 3.90 p electrons, of which the p orbital along the axis of Vzz holds 1.28 electrons, and the two across it 1.31 each on average. These counts move charge from anions to cations, so they compare only between sites with like neighbours, and to about 0.03 electron. In our tests an imbalance of under 0.2 electron followed the gradient poorly. In a few test crystals an s electron was worth about −19 mm/s of shift, and a p electron +1.", "The remaining notes are on the crystal's structure and ground state.", "DFT often gives a metal weak moments that the real one lacks, so this one's may not be real."]}, "run_times": {"this_property": ["r²SCAN+rVV10 single point with electric field gradients, 2 runs (14 atoms, spin-polarised): 39 s (256 k-points) and 2.2 min (8×8×8 k-mesh) on 16 vCPUs.", "r²SCAN+rVV10 single point (14 atoms, 256 k-points, spin-polarised): 88 s on 16 vCPUs (Intel Xeon).", "Together these used 69 vCPU-minutes."]}}